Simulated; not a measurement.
{"formula": "Fe3O4", "space_group": "Fd-3m", "property": "surface energy and work function", "of": {"face": "(1 0 0)", "termination": "half a plane of Fe, with Fe2O4 at 1.04 Å beneath it as cut"}, "method": {"name": "r²SCAN on a slab", "program": "dft", "known_error": "In our r²SCAN tests on four faces of Fe and Ni, work functions were 0.25 to 1.0 eV too low, and Fe's mean surface energy matched measurement; other magnets' are untested."}, "notes": ["The slab was started in the crystal's magnetic order, and no other was tried at the face.", "The surface stress is rough: in our test on one face of a metal, it went from 0.8 to 1.9 N/m with the mesh and the thickness.", "The moments are sizes, for each element's outermost atoms, however deep those lie. Each is within a sphere whose radius is about 0.4 of its atom's shortest bond, so a change in that bond at the face changes the value by that alone.", "The cut leaves half of one plane on each side, and a face that ends in a whole plane can have very different values. The measurements needn't be of this ending.", "The cut breaks 17.2 Fe–O (1.88 to 2.05 Å) bonds per nm², for the two new faces together.", "The slab's atoms weren't shaken in DFT, so any distortion that orders the orbitals at the face may have been missed. In our tests with a U on six faces whose ions have a choice of orbitals, shaking lowered two surface energies, by 12 and 23%.", "The slab is bare and stoichiometric. A learned potential (PET-OMat) chose its cut and starting positions, from which r²SCAN relaxed it, with its middle held. A reconstruction may have been missed, and no other thickness was tried.", "The remaining notes are on the crystal's structure and ground state.", "Without a U, r²SCAN can turn an insulating oxide or halide with moments into a metal.", "r²SCAN can give a metal moments that are too large, or that the real one lacks, and can choose the wrong order."], "caution": "Some of these results are doubtful; see the notes after them.", "structure": {"origin_choice": 2, "cell": {"a": 8.354}, "sites": [["Fe", "8a", 0.125, 0.125, 0.125], ["Fe", "16d", 0.5, 0.5, 0.5], ["O", "32e", 0.2547, 0.2547, 0.2547]], "relaxed_in": "r²SCAN", "starting_structure": "a measured one from the Crystallography Open Database", "slab": {"atoms": 84, "thickness_A": 12.5, "surface_cell": {"a": 8.35, "b": 8.35, "gamma": 90.0}}}, "values": {"surface_energy_J_per_m2": 1.17, "work_function_eV": 4.17, "tensile_surface_stress_averaged_over_directions_N_per_m": 0.0, "outer_atoms_move_out_from_slab_middle_A": {"Fe": -0.89}, "moment_within_spheres_of_topmost_atoms_μB": {"Fe": 2.85}, "their_moment_within_spheres_in_the_crystal_μB": {"Fe": 3.54}}, "measured": ["The measured work function is 5.2 ± 0.15 eV, on the (100) face, with a distorted surface layer of octahedral iron and oxygen, from the cutoff of photoelectron spectra, on a film (Fonin et al., Physical Review B, 2005).", "A measured value depends on the face, and on how clean and flat the surface was.", "Measured on Fe3O4 (magnetite, Fd-3m): work function 5.2 eV (approximate value)."], "ground_state": {"method": "r²SCAN", "program": "dft", "energy_above_hull_meV_per_atom": 0, "magnetic_order": "ferrimagnetic"}, "notes_on_the_results": {"notes": ["Relaxed in a learned potential, the crystal itself gains a little by distorting, which may have lowered this surface energy by up to 0.10 J/m².", "In r²SCAN+U (U = 2.5 eV on Fe) the crystal has a gap of 0.46 eV. Here it's relaxed and cut without the U, which our slabs keep only for closed shells, or for magnets with a clear gap. The slab's d or f electrons may still have settled in other orbitals than the crystal's, which isn't checked directly.", "Another cut of this face gives 1.24 J/m², as the mean of its two sides."]}, "run_times": {"this_property": ["The learned potential PET-OMat, first guess at the structure, which DFT may not use (14 atoms): 9 s on 4 vCPUs (Intel Xeon).", "The learned potential PET-OMat, screening and relaxations of candidate slabs, 4 runs: from 74 s (at most 96 atoms, 1 face) to 5.2 min (at most 96 atoms, 6 faces) on 16 vCPUs (AMD EPYC), summing to 12 min.", "r²SCAN relaxation in a fixed cell, 6 runs (spin-polarised, cell with vacuum): from 2.1 min (42 atoms, 49 k-points, 8 steps) to 15 min (70 atoms, 28 k-points, 8 steps) on 16 vCPUs (AMD EPYC), summing to 40 min.", "r²SCAN single point, 10 runs (spin-polarised): from 54 s (14 atoms, 1,600 k-points) to 12 min (70 atoms, 60 k-points, cell with vacuum) on 16 vCPUs (AMD EPYC), summing to 38 min.", "Together these used 24 vCPU-hours.", "These runs were for 6 cuts of its faces together."]}}